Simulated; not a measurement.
{"formula": "BiTe2Br4", "space_group": "P-1", "property": "Bader charges", "method": {"name": "r²SCAN+rVV10, with Bader's analysis of the density", "program": "our DFT code", "known_error": "In our tests on over 100 crystals, our DFT code's and VASP's mean charges of an element differed by 0.01 e in the median, and by about 0.3 e at most, in perchlorates, where our DFT code's match a calculation with all the electrons."}, "notes": ["Sites are numbered by element in the order of the structure's list, and are given only where an element's atoms differ by 0.05 e or more.", "A Bader charge is not an oxidation state: in a salt it's usually smaller, and in an alloy it also counts how the atoms share the space.", "Our own script averages the atoms' charges, and gives any maximum of the density on a bond between two like atoms of a non-metal or metalloid to those atoms.", "The values leave out spin–orbit coupling."], "caution": "The crystal's structure or ground state is in some doubt; see the notes after the results.", "structure": {"cell": {"a": 7.179, "b": 7.677, "c": 9.169, "alpha": 93.23, "beta": 102.15, "gamma": 93.12}, "sites": [["Bi", "2i", 0.2156, 0.4068, 0.3854], ["Te", "2i", 0.2676, 0.8679, 0.0112], ["Te", "2i", 0.3878, 0.0459, 0.7999], ["Br", "2i", 0.0556, 0.0654, 0.3215], ["Br", "2i", 0.1337, 0.4452, 0.7052], ["Br", "2i", 0.2966, 0.4149, 0.113], ["Br", "2i", 0.4288, 0.7533, 0.4629]], "relaxed_in": "r²SCAN+rVV10", "starting_structure": "a calculated one from the Materials Project"}, "values": {"mean_charges_e": {"Bi": 1.49, "Te": 0.34, "Br": -0.54}, "charges_of_unlike_sites_e": {"Te1": 0.28, "Te2": 0.39}, "mean_basin_volumes_Å3": {"Bi": 22.4, "Te": 36.1, "Br": 37.9}}, "ground_state": {"method": "r²SCAN+rVV10", "program": "our DFT code", "energy_above_hull_meV_per_atom": 18, "magnetic_order": "none"}, "notes_on_the_results": {"notes": ["The remaining notes are on the crystal's structure and ground state.", "Spin–orbit coupling narrows the gap in r²SCAN+rVV10 little, if at all. In our tests on such compounds of Pb, Bi or Po, that gap was typically 20 to 30% narrower than HSE06's, which may itself be too wide."]}, "run_times": {"this_property": ["Our DFT code, r²SCAN+rVV10 single point with Bader charges (14 atoms, 80 k-points): 21 s on 16 vCPUs (AMD EPYC)."]}}